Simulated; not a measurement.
{"material": "amorphous SiO₂/largely crystalline HfO₂ with an oxide layer of 50% Ga and 50% Sc", "family": "dipole layers between amorphous silica and largely crystalline hafnia", "design": {"dopant": "Ga", "codopant": "Sc", "share": 50}, "added_cations_1e14_per_cm2": {"Ga": 3.63, "Sc": 3.63}, "method": "Learned potentials made this structure. NEP89 quenched the two films, and PET-MAD relaxed them, and then, with every mass set to 25 u, melted the middle of the stack at 5000 K, held it at 3200 K for 4.5 ps, cooled it to 1400 K in 9 ps and then to 100 K, and relaxed it. r²SCAN at 500 eV (PAW, Γ point, dipole correction) then relaxed it for up to 12 steps, towards 0.12 eV/Å. Atoms tagged 0 stayed where the potentials put them, and those tagged 2 moved as one body. The undoped stacks' and crystalline oxides' values were calculated beforehand in the DFT code, with the same PAW files. A threshold shift is the vacuum step of a blank, which is the same stack with a layer of HfO₂, less this stack's.", "check_against_measurements": "This method missed its check: for six elements, differences between mean shifts were 0.32 V off, where 0.25 was allowed and predicting no change gives 0.44. That supports a large change's direction, and not its size. The other quantities are unchecked. No measured shift was compared for Ga. Measured with Sc alone, in other stacks: −0.05 V for a whole film of its oxide, with fixed charge taken out (Adachi et al., ECS Transactions 11(4), 157, 2007).", "limits": "There is no silicon channel, gate metal or fixed charge, and the layer was put at the interface by hand. The potentials have no explicit long-range electrostatics. PET-MAD's energies favour large dipoles more than r²SCAN's do, so it probably exaggerates differences between layers. The slab's free faces can set its gap. The melt's height is fixed by an assumed volume for each oxide, which the added thickness mostly repeats.", "note": "This is one small glass. Its step scatters from glass to glass by 0.6 to 1.2 V, depending on the layer, so only the mean of many is a prediction. A state's shares are as the DFT code divides it among the atoms, and another division would give other shares.", "zero_of_the_shifts": "The blank only adds HfO₂ to HfO₂, which should shift nothing, yet its vacuum step lies 0.26 ± 0.05 V from that of the stack with no layer, for an unknown cause. So the zero of these shifts is unsure by about that much, and those from the blank were mostly more negative than the measured ones. This layer's mean shift is negative from the blank and positive from the stack with no layer, so the calculation doesn't show which way it moves a threshold.", "threshold_shift_of_all_cells_V": {"mean": -0.052, "standard_error": 0.061, "cells": 126, "mean_from_the_stack_with_no_layer": 0.207}, "r2SCAN": {"vacuum_step_hafnia_less_silica_eV": -0.841, "slab_gap_eV": 4.507, "highest_filled_state_shares": {"O": 0.95, "Si": 0.0, "Hf": 0.05, "Ga": 0.0, "Sc": 0.0}, "lowest_empty_state_shares": {"O": 0.41, "Si": 0.0, "Hf": 0.34, "Ga": 0.12, "Sc": 0.13}, "threshold_shift_V": -0.175, "largest_force_left_eV_per_angstrom": 0.074, "dopants": {"Ga": {"effective_coordination_number": 4.07, "oxygen_bond_angstrom": 1.87, "share_of_its_oxygens_on_Si": 0.18, "share_of_its_oxygens_on_Hf": 0.71}, "Sc": {"effective_coordination_number": 4.44, "oxygen_bond_angstrom": 2.053, "share_of_its_oxygens_on_Si": 0.26, "share_of_its_oxygens_on_Hf": 0.63}}, "Si_O_Si_bridges": 45, "oxygens_on_one_Si": 6, "O_O_bonds": 0}, "structure_from_the_learned_potentials": {"cell_angstrom": [10.5, 10.5, 29.0], "elements": "O Si O O O Si Si Si Si O O Si O O O O Si O O O O O O Si O Si O O O O O Si O O O O Si O O Si O O Si O Si Si O O O Si Si Si Si O Si Si O Si O O O Si Si O O O O O O O O O O Hf O O O Hf Hf Hf O O O Hf O O O O Hf Hf Hf Hf O Hf Hf O O O O O Hf Hf O O O Hf Hf Hf O O O O O O O Hf O O O O O O O Hf O O Hf Hf Hf O O Hf O O O O Hf O O O O O O Hf O O O Ga Ga O O Sc Ga Sc O Sc Sc O O O Ga O O O", "tags": "10011101111111000001100011010111011110101011100001010001110100000111000122221112212121111111212211222121222122221112111221121212211122112211221211111111111111111111", "positions_angstrom": [[5.223, 10.091, 12.505], [4.524, 10.298, 6.049], [1.972, 4.996, 6.595], [3.189, 0.016, 10.003], [1.325, 4.412, 10.424], [3.976, 0.034, 13.471], [3.104, 3.962, 7.165], [10.12, 6.893, 12.497], [5.48, 8.889, 11.449], [1.209, 9.017, 9.699], [8.558, 6.499, 12.762], [1.653, 10.375, 10.416], [3.786, 3.172, 13.793], [7.367, 3.217, 10.852], [4.598, 0.019, 7.687], [3.506, 0.895, 5.386], [0.924, 6.164, 7.06], [7.426, 4.479, 6.442], [9.435, 8.549, 8.759], [9.528, 3.967, 11.888], [6.923, 8.195, 11.683], [1.912, 10.171, 6.991], [0.801, 6.593, 8.63], [9.848, 1.529, 6.393], [0.088, 7.988, 13.617], [7.192, 6.595, 11.887], [3.828, 8.836, 5.825], [9.14, 1.502, 12.159], [4.62, 3.964, 6.498], [1.399, 3.109, 12.688], [3.613, 5.507, 11.196], [0.159, 7.808, 9.496], [3.237, 8.404, 8.344], [4.508, 0.7, 14.81], [5.891, 5.961, 12.618], [3.634, 6.437, 13.852], [2.974, 2.642, 12.54], [7.57, 10.186, 7.642], [7.531, 2.902, 13.585], [2.565, 8.672, 6.869], [0.65, 10.168, 11.866], [9.697, 3.078, 6.8], [8.306, 2.93, 12.177], [4.291, 7.84, 11.71], [4.304, 6.354, 12.399], [2.15, 1.126, 6.269], [9.974, 0.565, 7.706], [9.91, 5.659, 6.676], [6.497, 2.114, 7.029], [2.958, 4.378, 10.236], [7.138, 0.727, 6.459], [9.97, 0.7, 11.087], [8.919, 4.444, 7.148], [8.658, 4.427, 8.767], [4.135, 9.626, 8.972], [7.333, 4.405, 9.713], [5.421, 9.291, 9.873], [0.611, 4.27, 11.887], [6.092, 4.233, 8.644], [2.962, 0.99, 12.598], [2.488, 2.455, 7.165], [8.942, 10.105, 8.525], [6.124, 3.7, 7.101], [1.508, 7.546, 6.386], [8.492, 1.073, 5.614], [7.305, 5.844, 10.456], [8.856, 0.118, 10.071], [10.174, 7.383, 10.959], [3.309, 4.565, 8.63], [6.03, 0.002, 5.513], [0.724, 1.404, 5.536], [3.44, 3.005, 10.996], [3.586, 2.756, 21.796], [5.336, 3.873, 22.077], [0.089, 5.283, 21.596], [5.33, 5.244, 23.546], [7.653, 1.356, 17.604], [7.102, 0.314, 19.406], [7.066, 5.482, 19.504], [7.089, 1.29, 23.187], [7.087, 0.033, 21.605], [8.839, 1.421, 19.829], [1.835, 10.494, 23.559], [7.25, 2.131, 15.45], [7.084, 8.007, 21.788], [1.767, 7.934, 16.076], [1.764, 9.361, 19.872], [10.484, 9.498, 17.899], [1.874, 8.087, 18.166], [3.602, 0.308, 19.346], [0.092, 5.508, 19.473], [1.882, 2.798, 18.22], [3.574, 5.284, 21.596], [8.87, 2.825, 18.34], [8.84, 3.872, 22.08], [8.833, 5.246, 23.547], [1.86, 1.399, 19.753], [5.339, 4.162, 19.955], [8.842, 10.494, 23.557], [5.337, 10.494, 23.56], [5.334, 9.124, 22.087], [3.603, 5.455, 19.434], [3.583, 0.032, 21.603], [10.491, 6.928, 17.833], [0.089, 2.757, 21.798], [3.58, 6.535, 23.181], [1.837, 3.874, 22.084], [0.128, 0.258, 19.532], [0.088, 0.034, 21.599], [0.082, 8.008, 21.791], [5.34, 2.437, 23.607], [1.829, 7.687, 23.611], [8.912, 4.134, 19.96], [5.365, 9.445, 19.896], [5.396, 1.463, 19.245], [3.588, 1.287, 23.187], [7.122, 3.967, 18.13], [7.079, 6.893, 18.006], [5.446, 8.296, 16.017], [1.839, 2.436, 23.614], [5.334, 7.684, 23.609], [1.849, 6.628, 19.586], [8.763, 8.418, 16.182], [7.081, 6.537, 23.176], [0.074, 1.56, 17.899], [7.079, 5.283, 21.592], [5.292, 8.06, 18.266], [8.834, 9.125, 22.083], [0.088, 1.285, 23.187], [9.114, 2.71, 16.04], [1.802, 4.129, 19.893], [8.777, 8.056, 18.336], [7.09, 2.758, 21.793], [8.83, 7.686, 23.608], [7.018, 9.392, 17.915], [0.047, 4.139, 17.91], [1.832, 9.125, 22.084], [3.582, 8.007, 21.797], [5.274, 6.649, 19.73], [3.578, 9.301, 18.017], [1.833, 5.245, 23.558], [8.838, 2.437, 23.614], [8.797, 9.378, 19.91], [0.082, 6.538, 23.181], [3.629, 6.832, 17.736], [8.865, 6.613, 19.773], [3.671, 3.967, 18.041], [0.126, 3.868, 15.932], [5.392, 3.084, 18.258], [5.567, 2.763, 16.346], [7.692, 0.214, 15.228], [3.593, 7.726, 15.296], [1.092, 9.572, 13.677], [3.698, 2.354, 15.642], [0.395, 0.102, 14.932], [10.403, 7.238, 15.677], [9.714, 0.291, 16.357], [0.699, 5.705, 12.621], [10.216, 5.426, 15.229], [3.267, 1.441, 17.631], [7.049, 9.165, 15.973], [1.737, 3.045, 16.116], [0.734, 1.21, 10.142], [2.947, 9.275, 13.855]]}, "structure_after_r2SCAN": {"cell_angstrom": [10.5, 10.5, 29.0], "elements": "O Si O O O Si Si Si Si O O Si O O O O Si O O O O O O Si O Si O O O O O Si O O O O Si O O Si O O Si O Si Si O O O Si Si Si Si O Si Si O Si O O O Si Si O O O O O O O O O O Hf O O O Hf Hf Hf O O O Hf O O O O Hf Hf Hf Hf O Hf Hf O O O O O Hf Hf O O O Hf Hf Hf O O O O O O O Hf O O O O O O O Hf O O Hf Hf Hf O O Hf O O O O Hf O O O O O O Hf O O O Ga Ga O O Sc Ga Sc O Sc Sc O O O Ga O O O", "tags": "10011101111111000001100011010111011110101011100001010001110100000111000122221112212121111111212211222121222122221112111221121212211122112211221211111111111111111111", "positions_angstrom": [[5.206, 10.076, 12.456], [4.524, 10.298, 6.049], [1.972, 4.996, 6.595], [3.176, 0.012, 9.98], [1.305, 4.442, 10.338], [3.946, 0.04, 13.389], [3.104, 3.962, 7.165], [10.093, 6.851, 12.449], [5.468, 8.851, 11.431], [1.216, 8.988, 9.716], [8.538, 6.465, 12.751], [1.638, 10.374, 10.395], [3.745, 3.226, 13.576], [7.344, 3.164, 10.75], [4.598, 0.019, 7.687], [3.506, 0.895, 5.386], [0.924, 6.164, 7.06], [7.426, 4.479, 6.442], [9.435, 8.549, 8.759], [9.496, 4.001, 11.742], [6.91, 8.168, 11.691], [1.912, 10.171, 6.991], [0.801, 6.593, 8.63], [9.848, 1.529, 6.393], [0.052, 8.023, 13.48], [7.171, 6.569, 11.89], [3.828, 8.836, 5.825], [9.142, 1.545, 12.124], [4.62, 3.964, 6.498], [1.332, 3.062, 12.545], [3.608, 5.441, 11.195], [0.151, 7.8, 9.492], [3.237, 8.404, 8.344], [4.442, 0.782, 14.698], [5.876, 5.93, 12.623], [3.585, 6.389, 13.817], [2.911, 2.608, 12.388], [7.57, 10.186, 7.642], [7.471, 3.048, 13.427], [2.565, 8.672, 6.869], [0.628, 10.177, 11.828], [9.697, 3.078, 6.8], [8.294, 2.955, 12.065], [4.291, 7.786, 11.683], [4.29, 6.304, 12.386], [2.15, 1.126, 6.269], [9.974, 0.565, 7.706], [9.91, 5.659, 6.676], [6.497, 2.114, 7.029], [2.935, 4.367, 10.198], [7.138, 0.727, 6.459], [9.97, 0.71, 11.068], [8.919, 4.444, 7.148], [8.658, 4.427, 8.767], [4.135, 9.626, 8.972], [7.327, 4.406, 9.691], [5.417, 9.259, 9.859], [0.581, 4.272, 11.782], [6.092, 4.233, 8.644], [2.92, 0.966, 12.492], [2.488, 2.455, 7.165], [8.942, 10.105, 8.525], [6.124, 3.7, 7.101], [1.508, 7.546, 6.386], [8.492, 1.073, 5.614], [7.278, 5.826, 10.455], [8.846, 0.13, 10.063], [10.113, 7.315, 10.909], [3.309, 4.565, 8.63], [6.03, 0.002, 5.513], [0.724, 1.404, 5.536], [3.371, 2.94, 10.85], [3.506, 3.029, 21.494], [5.257, 4.146, 21.775], [0.01, 5.556, 21.293], [5.25, 5.517, 23.244], [7.553, 1.596, 17.34], [7.012, 0.57, 19.121], [6.994, 5.724, 19.202], [7.009, 1.563, 22.884], [7.007, 0.306, 21.302], [8.756, 1.689, 19.55], [1.756, 10.767, 23.256], [7.153, 2.306, 15.269], [7.004, 8.28, 21.485], [1.635, 8.13, 15.817], [1.689, 9.63, 19.58], [10.421, 9.708, 17.63], [1.762, 8.361, 17.882], [3.513, 0.541, 19.068], [0.007, 5.756, 19.184], [1.788, 3.035, 17.958], [3.495, 5.557, 21.293], [8.798, 3.066, 18.062], [8.76, 4.145, 21.778], [8.753, 5.52, 23.245], [1.774, 1.661, 19.492], [5.265, 4.418, 19.649], [8.762, 10.767, 23.254], [5.257, 10.768, 23.258], [5.254, 9.398, 21.785], [3.515, 5.702, 19.124], [3.504, 0.305, 21.301], [10.38, 7.148, 17.588], [0.009, 3.03, 21.496], [3.5, 6.808, 22.878], [1.757, 4.147, 21.781], [0.045, 0.511, 19.245], [0.008, 0.307, 21.297], [0.003, 8.281, 21.488], [5.26, 2.71, 23.304], [1.749, 7.96, 23.308], [8.83, 4.403, 19.652], [5.288, 9.701, 19.596], [5.302, 1.712, 18.966], [3.508, 1.56, 22.884], [7.052, 4.204, 17.824], [7.009, 7.128, 17.723], [5.391, 8.472, 15.754], [1.76, 2.71, 23.312], [5.255, 7.957, 23.306], [1.785, 6.889, 19.264], [8.685, 8.643, 15.923], [7.002, 6.81, 22.874], [-0.003, 1.781, 17.621], [7.0, 5.556, 21.289], [5.223, 8.308, 17.975], [8.755, 9.398, 21.781], [0.009, 1.559, 22.885], [9.055, 2.862, 15.782], [1.72, 4.398, 19.598], [8.682, 8.299, 18.081], [7.011, 3.031, 21.491], [8.75, 7.96, 23.305], [6.932, 9.632, 17.628], [-0.022, 4.364, 17.631], [1.753, 9.398, 21.782], [3.502, 8.281, 21.494], [5.176, 6.897, 19.415], [3.489, 9.518, 17.737], [1.754, 5.518, 23.255], [8.758, 2.71, 23.311], [8.712, 9.65, 19.612], [0.003, 6.812, 22.878], [3.567, 7.052, 17.368], [8.776, 6.878, 19.516], [3.578, 4.195, 17.759], [0.045, 4.031, 15.65], [5.308, 3.332, 17.982], [5.453, 2.964, 16.109], [7.627, 0.414, 14.967], [3.536, 7.699, 15.241], [1.117, 9.551, 13.631], [3.609, 2.485, 15.438], [0.395, 0.228, 14.731], [10.269, 7.375, 15.496], [9.648, 0.492, 16.076], [0.697, 5.68, 12.562], [10.036, 5.578, 15.01], [3.159, 1.651, 17.373], [6.971, 9.368, 15.688], [1.663, 3.246, 15.846], [0.724, 1.208, 10.101], [2.954, 9.263, 13.742]]}, "run_times": ["melt and quench of 2 cells with the learned potential PET-MAD, 64 runs (164 atoms): 2,582 to 6,351 s each on 4 vCPUs (AMD EPYC, Intel Xeon).", "r²SCAN relaxation, 127 runs (164 atoms): 113 to 1,102 s each on 16 vCPUs (AMD EPYC, Intel Xeon).", "HSE06 single point, 4 runs (164 atoms): 692 to 893 s each on 16 vCPUs (AMD EPYC, Intel Xeon)."]}